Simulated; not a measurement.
{"formula": "Mn2NiSi", "space_group": "I-4m2", "property": "magnetic ground state among collinear orders", "method": {"name": "r²SCAN", "program": "dft", "known_error": "On metals of V to Ni other than oxides and halides in our tests, it told rightly whether a magnet has a net moment or is an antiferromagnet in 82 of 96, made strong magnets' net moments 14% too large on average, and gave moments to 13 of 22 that have no magnetic order. Its competing phases and elements may have used any of our builds. Put on one zero, their energies agreed within 0.13 meV per atom in nine of ten, but about one magnetic run in fifty ended in another state."}, "notes": ["The moments are spins alone, and a site's is that within a sphere whose radius is about 0.4 of its atom's shortest bond.", "A label such as Mn1 counts that element's sites, in the structure's order.", "Moments that are too large can reverse the polarisation's sign, as they do in iron.", "In our tests r²SCAN made most magnetic metals' net moments too large, a few by over half. A weak moment can be several times too large, and even a large one may not be real.", "r²SCAN's large moments on Mn made several metals' volumes over 5% too large in our tests."], "caution": "Some of these results are doubtful; see the notes after them.", "structure": {"cell": {"a": 3.805, "c": 6.662}, "sites": [["Mn", "2a", 0, 0, 0], ["Mn", "2c", 0, 0.5, 0.25], ["Ni", "2b", 0, 0, 0.5], ["Si", "2d", 0, 0.5, 0.75]], "relaxed_in": "r²SCAN", "starting_structure": "a calculated one from the Alexandria database"}, "values": {"magnetic_order": "ferrimagnetic", "kind_of_order_is_decided_in_this_method": true, "net_moment_μB_per_formula_unit": 0.32, "magnetisation_T": 0.078, "site_moments_μB": {"Mn1": -3.12, "Mn2": 3.38, "Ni": 0.03}, "spin_polarisation_at_fermi_level_percent": -25, "list_of_orders": [{"order": "the ground state's order (spins opposed in all of the Mn1–Mn2 pairs at 2.53 Å and none of the Mn1–Mn1 pairs at 3.80 Å)", "energy_meV_per_magnetic_atom": -272}, {"order": "spins opposed in 3/4 of the Mn1–Mn2 pairs at 2.53 Å and half of the Mn1–Mn1 pairs at 3.80 Å", "energy_meV_per_magnetic_atom": -247}, {"order": "spins opposed in half of the Mn1–Mn2 pairs at 2.53 Å and none of the Mn1–Mn1 pairs at 3.80 Å", "energy_meV_per_magnetic_atom": -205}, {"order": "parallel spins", "energy_meV_per_magnetic_atom": 0}]}, "ground_state": {"method": "r²SCAN", "program": "dft", "energy_above_hull_meV_per_atom": 117}, "notes_on_the_results": {"notes": ["By their coarse meshes of k-points, the list's energies can be several meV off.", "The polarisation is averaged over about 0.1 eV, and is negative since it favours the minority spin.", "Spins are opposed in all of the Mn1–Mn2 pairs at 2.53 Å.", "This is the lowest state found from 24 collinear starts. The list's distances and energies, per Mn, are from rougher runs with fewer k-points, on one structure close to the final one. With the two compared states relaxed and with the full k-points, this state lies 236 meV per Mn below parallel spins. The list leaves out further states, from −129 up."]}}